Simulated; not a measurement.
{"formula": "La2H5", "space_group": "I4_1/amd", "property": "relaxed structure and formation energy", "method": {"name": "r²SCAN", "program": "dft", "known_error": "On compounds other than oxides and halides in our tests, it missed measured formation enthalpies by 0.06 eV per atom and volumes by 1.6% on average. Its competing phases and elements may have used any of our builds. Put on one zero, their energies agreed within 0.13 meV per atom in nine of ten, but about one magnetic run in fifty ended in another state."}, "notes": ["The hull is built from a list of measured and predicted phases of these elements, in the same method. Most of those were relaxed by a learned potential and then loosely by DFT, which in a few left the potential's cell as it was.", "The states at the Fermi level are averaged over about 0.1 eV.", "The formation energy leaves out zero-point energy, which matters with so much hydrogen.", "A label such as H1 counts that element's sites, in the structure's order.", "The formation energy is relative to double hcp La and H₂ molecules.", "The relaxed crystal is itself among the listed phases, one from the Materials Project."], "structure": {"origin_choice": 2, "cell": {"a": 5.593, "c": 11.325}, "sites": [["La", "8e", 0, 0.25, 0.1209], ["H", "4a", 0, 0.75, 0.125], ["H", "16f", 0.2695, 0, 0]], "relaxed_in": "r²SCAN", "before_relaxation": {"source": "a calculated one from the Materials Project", "space_group": "I4_1md", "cell": {"a": 5.575, "c": 11.346}, "sites": [["La", "4a", 0, 0, 0], ["La", "4a", 0, 0, 0.492], ["H", "4a", 0, 0, 0.2405], ["H", "16c", 0.2312, 0.2511, 0.871]]}}, "values": {"formation_energy_eV_per_atom": -0.716, "energy_above_hull_meV_per_atom": 0, "cohesive_energy_eV_per_atom": 3.51, "band_gap_eV": 0.0, "states_at_fermi_level_per_eV_per_atom": 0.17, "unenhanced_sommerfeld_coefficient_mJ_per_K2_per_mol_of_atoms": 0.4, "density_g_per_cm3": 5.3, "volume_Å3_per_atom": 12.65, "magnetic_order": "none", "dimensions_of_bonding": 3, "is_polar": false, "nearest_neighbours_Å": {"La–H": 2.4, "H–H": 2.5}, "neighbours": {"La": "11 H (8 at 2.40 to 2.47 and 3 at 2.78 to 2.80 Å) and 12 La at 3.91 to 4.05 Å", "H1": "8 H at 2.50 Å and 6 La (2 at 2.78 and 4 at 2.80 Å)", "H2": "4 La (2 at 2.40 and 2 at 2.47 Å)"}, "lowest_mixture_of_other_formulas": [{"formula": "La3H8", "space_group": "Immm", "share_of_atoms": 0.629, "formation_energy_eV_per_atom": -0.704, "structure_is_by_analogy": true}, {"formula": "La4H9", "space_group": "I4/mmm", "share_of_atoms": 0.371, "formation_energy_eV_per_atom": -0.729, "structure_is_from": "the Materials Project"}], "energy_above_that_mixture_meV_per_atom": -3}, "notes_on_the_results": {"notes": ["DFT reaches this structure both by itself and after a learned potential has taken the relaxation's first steps. No distortion of lower symmetry was looked for, except any that an order of spins or orbitals brings, so the crystal may be unstable against one.", "The crystal's relaxation began in space group I4_1md with 14 atoms in the primitive cell, and ended within 0.03 Å of the higher symmetry of space group I4_1/amd.", "Through its 11 H, La shares faces with 10 La, edges with 2 La, and corners with 3 La.", "No other structure of this formula was found to lie lower.", "No moments survive from a start with parallel spins. The first, coarse run had moments, which died in the relaxation.", "Its electrons could fill whole bands, but these overlap the next by at least 0.98 eV."]}, "run_times": {"relaxation_and_ground_state": ["r²SCAN single point, 5 runs (14 atoms): from 6 s (75 k-points, spin-polarised) to 12 s (600 k-points) on 4 vCPUs (AMD EPYC), summing to 41 s.", "r²SCAN relaxation (14 atoms, 245 k-points, spin-polarised, 6 steps): 17 s on 16 vCPUs (AMD EPYC).", "r²SCAN relaxation (14 atoms, 75 k-points, 3 steps): 10 s on 4 vCPUs (AMD EPYC).", "r²SCAN single point with band energies (14 atoms, 245 k-points, bands at 114 k-points): 5 s on 16 vCPUs (AMD EPYC).", "Together these used 9.3 vCPU-minutes."]}}